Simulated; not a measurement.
{"formula": "Na2BaU2S7", "space_group": "I4/mmm", "property": "altermagnetism and spin splitting", "method": {"name": "r²SCAN+rVV10", "program": "dft", "known_error": "Its classing of a given order agreed with a second analysis for all 137 antiferromagnets in our tests, so it is as sure as the calculated order and structure."}, "notes": ["The values leave out spin–orbit coupling.", "The remaining notes are on the crystal's structure and ground state.", "A partly filled 5f shell has several states in r²SCAN, and a calculation can end in one that is up to 0.1 eV per atom above the lowest, with another gap and another ranking of the magnetic orders.", "The moments on uranium are the spins alone, without the orbital moment, which opposes the spin and is usually as large or larger. The real moments on uranium, and their order, may be quite different, or they may vanish.", "r²SCAN puts the filled 5f levels of uranium too high and the empty ones too low, so the real gap may be much wider than r²SCAN's.", "With spin–orbit coupling a gap in r²SCAN+rVV10 is usually too narrow, so it needn't be nearer the real one than the gap without.", "r²SCAN+rVV10 can choose the wrong magnetic order, or give one to a crystal that really has none."], "values": {"is_altermagnet": false, "largest_spin_moment_within_a_sphere_μB": 1.17}, "structure": {"cell": {"a": 5.265, "c": 22.601}, "sites": [["Na", "4d", 0, 0.5, 0.25], ["Ba", "2a", 0, 0, 0], ["U", "4e", 0, 0, 0.3859], ["S", "2b", 0, 0, 0.5], ["S", "4e", 0, 0, 0.2764], ["S", "8g", 0, 0.5, 0.104]], "relaxed_in": "r²SCAN+rVV10", "starting_structure": "a calculated one from the Alexandria database"}, "ground_state": {"method": "r²SCAN+rVV10", "program": "dft", "energy_above_hull_meV_per_atom": 70, "magnetic_order": "antiferromagnetic"}, "notes_on_the_results": {"notes": ["In the calculated order, spins are opposed in all of the U–U pairs at 5.16 Å and in all at 5.27 Å. The real crystal's pattern can be another.", "It isn't an altermagnet, since a translation takes one spin's atoms to the other's, which makes the two spins' bands the same at every k-point. None of the orders that were searched is one."]}}